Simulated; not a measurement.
{"formula": "Mg4IrAg", "space_group": "C2/m", "property": "Bader charges", "method": {"name": "r²SCAN, with Bader's analysis of the density", "program": "our DFT code", "known_error": "In our tests on over 100 crystals, our DFT code's and VASP's mean charges of an element differed by 0.01 e in the median, and by about 0.3 e at most, in perchlorates, where our DFT code's match a calculation with all the electrons."}, "notes": ["A Bader charge is not an oxidation state: in a salt it's usually smaller, and in an alloy it also counts how the atoms share the space.", "Our own script averages the atoms' charges, and gives any maximum of the density on a bond between two like atoms of a non-metal or metalloid to those atoms.", "Electrons between the atoms, as in an electride, count as an atom's unless the density has a maximum there.", "The values leave out spin–orbit coupling."], "structure": {"cell": {"a": 10.549, "b": 3.195, "c": 6.767, "beta": 108.84}, "sites": [["Mg", "4i", 0.3493, 0, 0.6927], ["Mg", "4i", 0.3537, 0, 0.1594], ["Ir", "2a", 0, 0, 0], ["Ag", "2c", 0, 0, 0.5]], "relaxed_in": "r²SCAN", "starting_structure": "a calculated one from the Alexandria database"}, "values": {"mean_charges_e": {"Mg": 1.46, "Ir": -3.75, "Ag": -2.08}, "mean_basin_volumes_Å3": {"Mg": 7.2, "Ir": 43.5, "Ag": 35.8}}, "ground_state": {"method": "r²SCAN", "program": "our DFT code", "energy_above_hull_meV_per_atom": 52, "magnetic_order": "none"}, "run_times": {"this_property": ["Our DFT code, r²SCAN single point with Bader charges (6 atoms, 972 k-points): 30 s on 4 vCPUs (AMD EPYC)."]}}